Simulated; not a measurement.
{"formula": "NaPbClF2", "space_group": "Cmcm", "property": "effective masses", "method": {"name": "r²SCAN without spin–orbit coupling or phonons, as the bare bands' conductivity masses, averaged over each edge's carriers at 300 K", "program": "The DFT code and BoltzTraP2 26.3.1", "known_error": "Without spin–orbit coupling, masses in compounds of Tl, Pb, Bi, Po or At can be far off, and in our tests on two lead chalcogenides were about four times the measured ones or more."}, "notes": ["A carrier's mass is the harmonic mean over directions.", "The distance to the next band is the least at one k-point, among the states within 0.1 eV of the edge.", "Spin–orbit coupling on its heavy atoms can change the masses markedly.", "Coordinates of k are in the reciprocal axes of the conventional cell.", "The remaining notes are on the crystal's structure and ground state.", "Without spin–orbit coupling, the gap in r²SCAN of a halide of Tl or Pb is typically about 10% too narrow.", "With spin–orbit coupling a gap in r²SCAN is usually too narrow, so it needn't be nearer the real one than the gap without."], "structure": {"cell": {"a": 5.637, "b": 12.105, "c": 5.553}, "sites": [["Na", "4c", 0, 0.0838, 0.25], ["Pb", "4c", 0, 0.3858, 0.25], ["Cl", "4c", 0, 0.7561, 0.25], ["F", "8e", 0.26, 0, 0]], "relaxed_in": "r²SCAN", "starting_structure": "a calculated one from the Open Quantum Materials Database"}, "values": {"electron_mass_mₑ": 0.86, "electron_masses_by_direction_mₑ": {"along c": 0.6, "along a": 0.79, "along b": 1.8}, "electron_density_of_states_mass_mₑ": 0.92, "effective_density_of_conduction_states_at_300_K_per_cm3": 2.2e+19, "conduction_bottom_at": "zone-boundary point k = (0, 1, 0)", "distance_to_the_next_conduction_band_eV": 0.51, "hole_mass_mₑ": 2.6, "hole_masses_by_direction_mₑ": {"along a": 0.99, "along c": 7.8, "along b": 33}, "hole_density_of_states_mass_mₑ": 6.7, "effective_density_of_valence_states_at_300_K_per_cm3": 4.4e+20, "valence_top_at": "near k = (0.56, 0, 0)", "distance_to_the_next_valence_band_eV": 0.08}, "ground_state": {"method": "r²SCAN", "program": "dft", "energy_above_hull_meV_per_atom": 25, "magnetic_order": "none"}, "run_times": {"this_property": ["r²SCAN single point with band energies, 2 runs (10 atoms, 48 k-points): 8 s (bands at 1 k-point) and 17 s (bands at 60 k-points) on 4 vCPUs (Intel Xeon).", "r²SCAN single point with band energies, 4 runs (10 atoms, 48 k-points): from 8 s (bands at 284 k-points) to 17 s (bands at 320 k-points) on 16 vCPUs, summing to 49 s.", "BoltzTraP2, band interpolation and Boltzmann transport (10 atoms, 4 bands, 555 irreducible k-points): 6 s on 4 vCPUs (AMD EPYC).", "Together these used 15 vCPU-minutes."]}}